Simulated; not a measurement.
{"formula": "Pd2CuIn", "space_group": "Pmmn", "property": "electric field gradients and quadrupole couplings", "method": {"name": "r²SCAN", "program": "our DFT code", "known_error": "In our tests on 74 crystals, 83 quadrupole couplings of various elements lay typically 10% from the measured ones, and within 25% four times in five, though small ones can be far off."}, "notes": ["The gradients are for atoms at rest. Vzz is the tensor's principal value of largest size. A coupling is the size of eQVzz/h, for the isotope's tabulated quadrupole moment Q (Stone, IAEA, INDC(NDS)-0833, 2021).", "Spin–orbit coupling is left out, which can move the gradients at and beside In. In our tests it moved some heavy elements' by next to nothing, and Bi's in Bi₂Se₃ by over half.", "The gradient at Pd is what is left of large parts that cancel. In our repeats of gradients over 0.3 × 10²¹ V/m² that passed our other checks, our DFT code's and VASP's sizes differed by over a quarter at 3 of 36 sites of Pd and 12 of 55 of Pt."], "caution": "Some of these results are doubtful; see the notes after them.", "structure": {"origin_choice": 2, "cell": {"a": 4.547, "b": 5.815, "c": 4.612}, "sites": [["Pd", "4e", 0.25, -0.0001, 0.211], ["Cu", "2a", 0.25, 0.25, 0.7182], ["In", "2b", 0.25, 0.75, 0.7082]], "relaxed_in": "r²SCAN", "starting_structure": "a calculated one from the Alexandria database"}, "values": {"sites": {"Pd": {"Vzz_1e21_V_per_m2": -2.14, "asymmetry": 0.45, "isotope": "105Pd", "quadrupole_coupling_size_MHz": 34.2, "highest_NQR_line_MHz": 9.89}, "Cu": {"Vzz_1e21_V_per_m2": 1.09, "asymmetry": 0.0, "Vzz_axis": "along b (towards a neighbouring In)", "isotope": "63Cu", "quadrupole_coupling_size_MHz": 5.79, "highest_NQR_line_MHz": 2.89}, "In": {"Vzz_1e21_V_per_m2": 2.28, "asymmetry": 0.2, "isotope": "115In", "quadrupole_coupling_size_MHz": 42.5, "highest_NQR_line_MHz": 7.07}}}, "ground_state": {"method": "r²SCAN", "program": "our DFT code", "energy_above_hull_meV_per_atom": 16, "magnetic_order": "none"}, "notes_on_the_results": {"notes": ["At Cu, a coarser mesh of k-points changes the gradient by 6%.", "By Löwdin's projections, Cu's d orbitals hold 9.78 electrons, and dxy + dx²−y² − (dxz + dyz)/2 − dz² is +0.01, with z along the axis of Vzz. These counts move charge from anions to cations, so they compare only between sites with like neighbours, and to about 0.03 electron. A positive imbalance makes Vzz more positive, but uneven p orbitals, which aren't counted, often outweigh it.", "At Pd and In, a coarser mesh of k-points may change the gradient by up to a quarter, or by 0.04 × 10²¹ V/m² where it is small.", "The remaining notes are on the crystal's structure and ground state.", "The crystal lies 16 meV per atom above another structure of this formula, one from OQMD in space group I4/mmm."]}, "run_times": {"this_property": ["Our DFT code, r²SCAN single point with electric field gradients, 2 runs (8 atoms): 13 s (1,584 k-points) and 48 s (3,120 k-points) on 16 vCPUs (Intel Xeon).", "Our DFT code, r²SCAN single point (8 atoms, 756 k-points): 78 s on 4 vCPUs (Intel Xeon).", "Together these used 21 vCPU-minutes."]}}